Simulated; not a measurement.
{"formula": "Fr2Li2HfPo4", "space_group": "C222", "property": "Bader charges", "method": {"name": "r²SCAN+rVV10, with Bader's analysis of the density", "program": "our DFT code", "known_error": "In our tests on over 100 crystals, our DFT code's and VASP's mean charges of an element differed by 0.01 e in the median, and by about 0.3 e at most, in perchlorates, where our DFT code's match a calculation with all the electrons."}, "notes": ["A Bader charge is not an oxidation state: in a salt it's usually smaller, and in an alloy it also counts how the atoms share the space.", "Our own script averages the atoms' charges, and gives any maximum of the density on a bond between two like atoms of a non-metal or metalloid to those atoms.", "The values leave out spin–orbit coupling.", "The remaining notes are on the crystal's structure and ground state.", "Nearly all the compounds of Fr and Po from which the hull is built are copies of like elements' compounds, so a missing competing phase is likelier than usual.", "Without spin–orbit coupling, the gap in r²SCAN+rVV10 of a compound of Pb, Bi or Po can be far wider than the real one, as it is in PbTe and Bi₂Te₃.", "With spin–orbit coupling a gap in r²SCAN+rVV10 is usually too narrow, so it needn't be nearer the real one than the gap without."], "values": {"mean_charges_e": {"Fr": 0.77, "Li": 0.87, "Hf": 1.6, "Po": -1.22}, "mean_basin_volumes_Å3": {"Fr": 45.9, "Li": 4.2, "Hf": 18.9, "Po": 60.5}}, "structure": {"cell": {"a": 6.872, "b": 15.314, "c": 6.866}, "sites": [["Fr", "4k", 0.25, 0.25, 0.2619], ["Li", "2a", 0, 0, 0], ["Li", "2c", 0.5, 0, 0.5], ["Hf", "2b", 0, 0.5, 0], ["Po", "8l", 0.2406, 0.3982, 0.7613]], "relaxed_in": "r²SCAN+rVV10", "starting_structure": "a guess, made by putting other elements into another crystal's structure, with its cell estimated from like compounds, by learned potentials and a fit to DFT's volumes"}, "ground_state": {"method": "r²SCAN+rVV10", "program": "our DFT code", "energy_above_hull_meV_per_atom": 0, "magnetic_order": "none"}, "run_times": {"this_property": ["Our DFT code, r²SCAN+rVV10 single point with Bader charges (9 atoms, 120 k-points): 74 s on 4 vCPUs (Intel Xeon)."]}}